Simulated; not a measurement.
{"formula": "La8Sn5Sb", "space_group": "I-4", "property": "orbital make-up of the electronic states", "method": {"name": "r²SCAN, with Löwdin's projections of the states", "program": "our DFT code", "known_error": "In our tests on 61 crystals, our DFT code and VASP agreed within 0.05 eV on a centre and 1 point on a share nine times in ten, but another choice of orbitals often changes a share by 10 to 60% of itself, and typically moves a centre by 0.1 eV, or by 0.3 for an early metal's d and 0.7 for a metal's p."}, "notes": ["Our DFT code projects the states on free atoms' orbitals, made orthogonal by Löwdin's method, and our own script averages over energy, so counts and shares are approximate.", "A shell's centre is the mean energy of the middle 80% of its filled states, over all its element's atoms, and its marks are the means around their 10% and 90% points. Its count includes its share of the bonds, so a formally empty shell has one too.", "Energies are from the Fermi level, and states are counted down to −12 eV, or −17 for La 5d, Sn 5s, Sn 5p, Sb 5s and Sb 5p. A shell may have gaps between its marks, so its centre is a mean and needn't be a level. Weight in a distant band can pull a mark far out, and the centre too.", "Densities of states are of both spins, and are converged to about 5%, except beside narrow peaks and in dips. Those at the Fermi level are averaged over about 0.1 eV, so beside a steep edge they take in its tail.", "The rest of the states lies in shells that aren't named, such as most elements' outer s, or in no orbital, as between the atoms. Most metals' empty p shells aren't projected on, so their neighbours' counts and shares take in part of that weight.", "The d shell of La is wide enough to take in part of the neighbours' states, so its weight in the filled states and at the Fermi level can be too high.", "The f shell of La is empty in the free atom, so its count is mixed in from other states, and its weight in the filled states and at the Fermi level depends much on the projection.", "These states are calculated without spin–orbit coupling, which would split Sb 5p and Sn 5p."], "values": {"filled_shells": {"La 5d": {"electrons_per_atom": 2.0, "centre_eV": -1.93, "lower_mark_eV": null, "upper_mark_eV": -0.6}, "La 4f": {"electrons_per_atom": 0.1, "centre_eV": -1.34, "lower_mark_eV": -3.7, "upper_mark_eV": -0.6}, "Sn 5s": {"electrons_per_atom": 1.4, "centre_eV": -6.98, "lower_mark_eV": -7.3, "upper_mark_eV": -6.3}, "Sn 5p": {"electrons_per_atom": 3.0, "centre_eV": -1.6, "lower_mark_eV": -2.7, "upper_mark_eV": -0.8}, "Sb 5s": {"electrons_per_atom": 1.5, "centre_eV": -9.37, "lower_mark_eV": -9.4, "upper_mark_eV": -9.0}, "Sb 5p": {"electrons_per_atom": 3.7, "centre_eV": -2.63, "lower_mark_eV": -3.2, "upper_mark_eV": -1.5}}, "states_at_the_fermi_level_per_eV_per_atom": 0.87, "mean_states_per_eV_per_atom_in_ranges_from_the_fermi_level": {"−1.5 to 0 eV": 0.73, "−0.3 to 0 eV": 0.24, "0 to 0.3 eV": 1.14, "0 to 1.5 eV": 1.41}, "shares_at_the_fermi_level_percent": {"La 5d": 85, "La 4f": 5, "Sn 5p": 4, "Sb 5p": 1, "the rest": 5}, "states_at_the_fermi_level_per_eV_per_atom_of_its_element": {"La 5d": 1.29, "La 4f": 0.08, "Sn 5s": 0.01, "Sn 5p": 0.11, "Sb 5s": 0.01, "Sb 5p": 0.065}}, "structure": {"cell": {"a": 9.828, "c": 9.819}, "sites": [["La", "8g", 0.0695, 0.319, 0.9433], ["La", "8g", 0.0708, 0.1801, 0.3054], ["Sn", "2a", 0, 0, 0], ["Sn", "8g", 0.1255, 0.2493, 0.6246], ["Sb", "2c", 0, 0.5, 0.25]], "relaxed_in": "r²SCAN", "starting_structure": "a calculated one from the Alexandria database"}, "ground_state": {"method": "r²SCAN", "program": "our DFT code", "energy_above_hull_meV_per_atom": 2, "magnetic_order": "none"}, "notes_on_the_results": {"notes": ["Part of La 5d lies far down, among the s bands, which pull its lower mark down to −5.7 eV, so that isn't given as a value.", "Within 1.5 eV of the Fermi level the density of states, per eV and atom and averaged over about 0.1 eV, is highest (4.52) at the upper end of that range. Within 1.5 eV of the Fermi level it is lowest (0.025) at −0.30 eV."]}, "run_times": {"this_property": ["Our DFT code, r²SCAN single point with density of states (14 atoms, 5×5×5 k-mesh, 10×10×10 k-mesh for the density of states): 2.6 min on 16 vCPUs (AMD EPYC)."]}}